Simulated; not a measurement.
{"material": "amorphous Hf₆₆Si₂₁Al₁₃ oxide", "family": "amorphous high-κ oxides", "design": {"base": "Hf", "second": "Si", "second_percent": 21, "third": "Al", "third_percent": 13, "fourth": null, "fourth_percent": 0, "nitrogen": 0}, "nominal_atomic_percent": {"Al": 4.43, "Hf": 22.49, "O": 65.93, "Si": 7.16}, "method": "The learned potential PET-MAD-S 1.6 cooled 6 melts of about 98 atoms (starting temperature 4000 to 4500 K) at 89 to 99 K/ps, with its pressure corrected to DFT's, to 45% of their starting temperature, and then to 300 K in a few ps. r²SCAN+rVV10 then relaxed each glass's atoms and volume at 0 K. Springs kept the hot anions from pairing. So fast a quench leaves more disorder than a real glass has, and the composition may really crystallise or unmix. VASP then calculated the cells in r²SCAN+rVV10 at one k-point, without spin. A cell counts as relaxed if no force is over 0.15 eV/Å. A learned potential proposes how the ions follow a strain or a field, and directions in which it slides are pinned. That can leave one cell's modulus a fifth too high. The moduli are Voigt's averages, an upper bound. Neighbours are counted within 1.32 times the cation's usual distance to its three nearest anions, and their means are over the cations. The mean bond length averages each kind of bond's median. The formation energy is from the elements' crystals and molecules, whose runs had their own cutoff and k-meshes, with no correction. The electrons' responses are plain r²SCAN's. The spectrum is of independent electrons on a finer mesh, with the empty bands raised by HSE06's shift. Tauc's line is fitted where α is 30,000 to 200,000 per cm, and no gap is given where it ends well below the cells' lowest transitions. The index is at 633 nm, from ε∞ in a finite field, with that spectrum's dispersion.", "check_against_measurements": {"summary": "Against measurements on dense films and bulk glasses of oxides and oxynitrides, this method's mean error, and its root-mean-square error in a change, were: density 1% low and 5% (45 cases); Young's modulus 18% low and 21% (29 cases); index 1% high and 3% (34 cases); dielectric constant κ 3% low and 37% (76 cases); Tauc gap 13% low and 23% (31 cases, and 1 with no value). Over amorphous materials of all sorts, they were 1% high and 2% for 50 bond lengths, and 1% high and 13% for 53 coordination numbers. No formation energy or thermal conductivity was compared.", "properties": {"density": {"bar": "met", "least_change_taken_as_resolved": "12%"}, "Young's modulus": {"bar": "missed, with an error in a change of 21% (23% among films), against a bar of 11% and 64% for predicting no change", "least_change_taken_as_resolved": "26%"}, "refractive index": {"bar": "missed, with an error in a change of 4.1% among films, against a bar of 3.5% and 19% for predicting no change", "least_change_taken_as_resolved": "7%"}, "dielectric constant κ": {"bar": "missed, with an error in a change of 37% (45% among films), against a bar of 15% and 90% for predicting no change", "least_change_taken_as_resolved": "57%"}, "Tauc gap": {"bar": "missed, with an error in a change of 23%, against a bar of 9% and 39% for predicting no change", "least_change_taken_as_resolved": "26%"}, "mean bond length": {"bar": "missed, with an error in a change of 2.7% among films, against a bar of 2% and 22% for predicting no change", "least_change_taken_as_resolved": "4%"}, "mean coordination number": {"bar": "missed, with an error in a change of 13% (15% among films), against a bar of 10% and 69% for predicting no change", "least_change_taken_as_resolved": "17%"}}}, "density_g_per_cm3": {"mean": 7.195, "standard_error": 0.07, "cells": 6}, "youngs_modulus_gpa": {"mean": 124.486, "standard_error": 6.31, "cells": 6}, "refractive_index": {"mean": 1.921, "standard_error": 0.01, "cells": 4}, "static_dielectric_constant": {"mean": 13.097, "standard_error": 0.407, "cells": 4}, "tauc_gap_ev": {"mean": 5.743, "standard_error": 0.016, "cells": 4}, "mean_coordination": {"mean": 5.532, "standard_error": 0.062, "cells": 6}, "mean_bond_length_angstrom": {"mean": 2.001, "standard_error": 0.006, "cells": 6}, "formation_energy_ev_per_atom": {"mean": -3.486, "standard_error": 0.005, "cells": 6}, "reuss_lower_bound_on_youngs_modulus_gpa": 112.88, "neighbours": {"Al": {"O": {"number": 4.462, "median_distance_angstrom": 1.791}}, "Hf": {"O": {"number": 6.218, "median_distance_angstrom": 2.106}}, "O": {"Al": {"number": 0.298, "median_distance_angstrom": 1.791}, "Hf": {"number": 2.126, "median_distance_angstrom": 2.106}, "Si": {"number": 0.434, "median_distance_angstrom": 1.631}}, "Si": {"O": {"number": 4.024, "median_distance_angstrom": 1.631}}}, "spectrum": {"note": "Near and below the gap it includes the defect states that so fast a quench leaves.", "photon_energy_ev": [4.7, 5.2, 5.7, 6.2, 6.7, 7.2, 7.7, 8.2, 8.7], "epsilon_2": [0.0, 0.0, 0.02, 0.261, 0.991, 2.087, 3.193, 3.883, 4.068]}, "notes_on_the_results": {"remarks": ["HSE06's highest filled and lowest empty levels at Γ, which may be a defect's, lie 5.10, 5.78, 5.46, 5.62 eV apart in the cells. It puts the six levels on each side of the gap 1.14 eV further apart, on average, than r²SCAN does.", "Tauc's line is fitted to the cells' mean r²SCAN spectrum of independent electrons, raised by that much, where α is 30,000 to 200,000 cm⁻¹. α first reaches 10,000 cm⁻¹ at 5.90 eV and 100,000 cm⁻¹ at 6.55 eV.", "The cells' own indices are 1.919, 1.898, 1.945, 1.920, and those cells' mean density is 7.215 g/cm³."]}, "run_times": ["melt and quench on the learned potential PET-MAD-S 1.6 (with VASP's single points, to correct its pressure), 6 runs (97 to 102 atoms): 5,017 to 14,080 s each on 4 vCPUs (AMD EPYC).", "r²SCAN+rVV10 relaxation in VASP, 6 runs (97 to 102 atoms): 255 to 573 s each on 16 vCPUs (AMD EPYC, Intel Xeon).", "r²SCAN response to a field in VASP, 4 runs (97 to 102 atoms): 669 to 1,142 s each on 16 vCPUs (AMD EPYC, Intel Xeon).", "r²SCAN+rVV10 force constants in VASP, 4 runs (97 to 102 atoms): 450 to 733 s each on 16 vCPUs (AMD EPYC).", "r²SCAN+rVV10 elastic constants in VASP, 6 runs (97 to 102 atoms): 831 to 1,490 s each on 16 vCPUs (AMD EPYC, Intel Xeon).", "HSE06 levels in VASP, 4 runs (97 to 102 atoms): 144 to 270 s each on 16 vCPUs (AMD EPYC, Intel Xeon).", "r²SCAN optical spectrum in VASP, 4 runs (97 to 102 atoms): 358 to 741 s each on 16 vCPUs (AMD EPYC, Intel Xeon)."]}